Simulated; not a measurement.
{"material": "amorphous Zn₃₅In₂₇Sn₂₄Al₁₄ oxide", "family": "amorphous oxide semiconductors", "design": {"base": "Zn", "second": "Sn", "second_percent": 24, "third": "Al", "third_percent": 14, "fourth": "In", "fourth_percent": 27}, "nominal_atomic_percent": {"Al": 5.73, "In": 11.04, "O": 59.1, "Sn": 9.82, "Zn": 14.31}, "method": "The learned potential PET-MAD-S 1.6 cooled 6 melts of about 99 atoms (starting temperature 3400 to 4100 K) at 75 to 270 K/ps, with its pressure corrected to DFT's, to 45% of their starting temperature, and then to 300 K in a few ps. r²SCAN+rVV10 then relaxed each glass's atoms and volume at 0 K. Springs kept the hot anions from pairing. So fast a quench leaves more disorder than a real glass has, and the composition may really crystallise or unmix. VASP then calculated the cells in r²SCAN+rVV10 at one k-point, without spin. A cell counts as relaxed if no force is over 0.15 eV/Å. A learned potential proposes how the ions follow a strain or a field, and directions in which it slides are pinned. That can leave one cell's modulus a fifth too high. The moduli are Voigt's averages, an upper bound. Neighbours are counted within 1.32 times the cation's usual distance to its three nearest anions, and their means are over the cations. The mean bond length averages each kind of bond's median. The formation energy is from the elements' crystals and molecules, whose runs had their own cutoff and k-meshes, with no correction. The electrons' responses are plain r²SCAN's. ε∞ is from our DFT code, by perturbation theory on a 3×3×3 mesh, with the cells as VASP had relaxed them. The ions' part of κ is VASP's, with Born charges from a finite field at one k-point. The spectrum is VASP's, of independent electrons on a 3×3×3 mesh, with the empty bands raised by HSE06's shift. Tauc's line is fitted where α is 30,000 to 200,000 per cm, and no gap is given where it ends well below the cells' lowest transitions. The index is at 633 nm, from our DFT code's ε∞, with that spectrum's dispersion.", "check_against_measurements": {"summary": "Against measurements on dense films and bulk glasses of oxides and oxynitrides, this method's mean error, and its root-mean-square error in a change, were: density 1% low and 5% (45 cases); Young's modulus 18% low and 21% (29 cases); index 1% high and 3% (34 cases); dielectric constant κ 3% low and 37% (76 cases); Tauc gap 13% low and 23% (31 cases, and 1 with no value). Over amorphous materials of all sorts, they were 1% high and 2% for 50 bond lengths, and 1% high and 13% for 53 coordination numbers. No formation energy or thermal conductivity was compared. Those cases had ε∞ from VASP's finite field at one k-point, so the index and κ with our DFT code's ε∞ haven't been compared with measurements.", "properties": {"density": {"bar": "met", "least_change_taken_as_resolved": "12%"}, "Young's modulus": {"bar": "missed, with an error in a change of 21% (23% among films), against a bar of 11% and 64% for predicting no change", "least_change_taken_as_resolved": "26%"}, "refractive index": {"bar": "missed, with an error in a change of 4.1% among films, against a bar of 3.5% and 19% for predicting no change", "least_change_taken_as_resolved": "7%"}, "dielectric constant κ": {"bar": "missed, with an error in a change of 37% (45% among films), against a bar of 15% and 90% for predicting no change", "least_change_taken_as_resolved": "57%"}, "mean bond length": {"bar": "missed, with an error in a change of 2.7% among films, against a bar of 2% and 22% for predicting no change", "least_change_taken_as_resolved": "4%"}, "mean coordination number": {"bar": "missed, with an error in a change of 13% (15% among films), against a bar of 10% and 69% for predicting no change", "least_change_taken_as_resolved": "17%"}}}, "density_g_per_cm3": {"mean": 5.981, "standard_error": 0.054, "cells": 6}, "youngs_modulus_gpa": {"mean": 112.623, "standard_error": 4.503, "cells": 6}, "refractive_index": {"mean": 2.081, "standard_error": 0.013, "cells": 4}, "static_dielectric_constant": {"mean": 14.566, "standard_error": 0.474, "cells": 4}, "mean_coordination": {"mean": 5.049, "standard_error": 0.049, "cells": 6}, "mean_bond_length_angstrom": {"mean": 2.039, "standard_error": 0.005, "cells": 6}, "formation_energy_ev_per_atom": {"mean": -1.916, "standard_error": 0.009, "cells": 6}, "reuss_lower_bound_on_youngs_modulus_gpa": 104.609, "neighbours": {"Al": {"O": {"number": 4.618, "median_distance_angstrom": 1.818}}, "In": {"O": {"number": 5.561, "median_distance_angstrom": 2.164}}, "O": {"Al": {"number": 0.447, "median_distance_angstrom": 1.818}, "In": {"number": 1.046, "median_distance_angstrom": 2.164}, "Sn": {"number": 0.937, "median_distance_angstrom": 2.056}, "Zn": {"number": 1.066, "median_distance_angstrom": 1.996}}, "Sn": {"O": {"number": 5.672, "median_distance_angstrom": 2.056}}, "Zn": {"O": {"number": 4.4, "median_distance_angstrom": 1.996}}}, "notes_on_the_results": {"remarks": ["1 of the 6 melts showed Bragg peaks at first, and ended amorphous only when cooled again, faster.", "HSE06's highest filled and lowest empty levels at Γ, which may be a defect's, lie 2.52, 2.23, 2.45, 2.07 eV apart in the cells. It puts the six levels on each side of the gap 1.18 eV further apart, on average, than r²SCAN does.", "No Tauc gap is given, since the fitted line ends below the cells' lowest transitions.", "The cells' own indices are 2.065, 2.068, 2.069, 2.120, and those cells' mean density is 6.007 g/cm³."]}, "run_times": ["r²SCAN response to a field in our DFT code, 4 runs (98 to 100 atoms): 25 to 35 s each on one H100."]}